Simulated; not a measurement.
{"formula": "MgMn4O8", "space_group": "Pc", "property": "dielectric response", "method": {"name": "r²SCAN+U (U = 1.7 eV on Mn) finite displacements for the vibrations and the Born charges, by forces and Berry phases, and HSE06 perturbation theory for the electronic permittivity, at 0 K, in its magnetic order and averaged over that order's domains", "program": "dft", "known_error": "In our tests of this method on magnetic insulators in which HSE06 gave a value, most of them with a U, the electronic permittivity was typically 5% from the measured one (12 crystals, whose mean errors reached 10%), and the static one typically 7% (15, many measured at room temperature, whose mean errors reached 21%)."}, "notes": ["Perturbation theory here doesn't take r²SCAN with spin, so the electronic permittivity is HSE06's, on the same structure.", "The indices and the reflectance, at normal incidence, hold well below the gap and above the vibrations, and the polarisability is by Clausius and Mossotti's relation. A single permittivity is a mean over directions, and the single index and the reflectance follow from the mean electronic permittivity. The principal indices are listed lowest first, and the birefringence is their spread.", "Tensors have x along a and y in the plane of a and b, and a Born tensor is that of the atom at its site's listed position, with a row for each direction of the field. An element's sites are numbered in the structure's order.", "The listed frequencies are harmonic, at Γ and transverse, with each degenerate set given once. Stability away from Γ wasn't calculated.", "The static permittivity is for a cell that keeps its shape, so it leaves out any part from a piezoelectric strain.", "The remaining notes are on the crystal's structure and ground state.", "In our tests on oxides, the gap in r²SCAN with a U missed measured ones by 0.5 eV on average, and was about as often too wide as too narrow.", "r²SCAN+U can choose the wrong magnetic order, or give one to a crystal that really has none."], "caution": "Some of these results are doubtful; see the notes after them.", "values": {"static_permittivity": 11.3, "electronic_permittivity": 4.88, "ionic_permittivity": 6.4, "refractive_index": 2.21, "principal_refractive_indices": [2.13, 2.17, 2.323], "birefringence": 0.194, "reflectance_below_the_gap": 0.142, "electronic_polarisability_Å3_per_formula_unit": 19.3, "static_permittivity_tensor": [[11.3, 0, -1.8], [0, 10.7, 0], [-1.8, 0, 11.8]], "electronic_permittivity_tensor": [[4.79, 0, -0.39], [0, 4.71, 0], [-0.39, 0, 5.14]], "born_charges_e": [{"site": "Mg", "mean": 2.2, "tensor": [[2.16, -0.06, 0.15], [-0.06, 2.15, -0.22], [0.12, -0.04, 2.28]]}, {"site": "Mn1", "mean": 3.11, "tensor": [[4.19, 0.38, 1.89], [0.09, 1.74, 0.05], [1.52, 0.15, 3.4]]}, {"site": "Mn2", "mean": 3.61, "tensor": [[3.05, -0.2, -0.8], [0.17, 3.95, 1.78], [-0.67, 2.38, 3.84]]}, {"site": "Mn3", "mean": 3.71, "tensor": [[4.36, -0.12, -1.89], [0.27, 2.97, -0.16], [-2.21, -0.49, 3.82]]}, {"site": "Mn4", "mean": 3.19, "tensor": [[1.83, 0.07, -0.51], [0.26, 4.34, 2.0], [-0.04, 1.53, 3.4]]}, {"site": "O1", "mean": -1.79, "tensor": [[-2.31, 0.32, 0.14], [0.39, -1.44, -0.78], [0.1, -0.61, -1.63]]}, {"site": "O2", "mean": -2.26, "tensor": [[-2.07, 0.46, 0.63], [0.49, -2.09, -0.01], [0.59, -0.34, -2.63]]}, {"site": "O3", "mean": -1.73, "tensor": [[-1.37, 0.52, -0.72], [0.29, -2.18, -0.01], [-0.66, 0.1, -1.65]]}, {"site": "O4", "mean": -1.7, "tensor": [[-1.8, -0.4, 0.4], [-0.42, -1.3, 0.66], [0.45, 0.77, -2.0]]}, {"site": "O5", "mean": -2.26, "tensor": [[-2.19, -0.65, 0.28], [-0.53, -2.28, 0.63], [0.38, 0.54, -2.33]]}, {"site": "O6", "mean": -1.76, "tensor": [[-1.42, -0.42, 0.78], [-0.33, -1.76, 0.18], [0.75, 0.5, -2.11]]}, {"site": "O7", "mean": -2.13, "tensor": [[-1.88, -0.04, -0.59], [-0.22, -2.46, -0.05], [-0.5, -0.16, -2.04]]}, {"site": "O8", "mean": -2.18, "tensor": [[-2.55, 0.25, 0.24], [0.18, -1.65, -0.6], [0.17, -0.55, -2.35]]}], "infrared_active_frequencies_cm-1": [124, 127, 144, 159, 162, 169, 176, 195, 206, 209, 234, 234, 243, 251, 252, 256, 261, 281, 285, 297, 297, 303, 307, 327, 332, 340, 347, 353, 358, 371, 380, 382, 390, 406, 414, 415, 419, 436, 444, 450, 453, 455, 465, 469, 475, 479, 485, 487, 493, 493, 514, 515, 520, 521, 532, 552, 556, 567, 572, 577, 583, 583, 593, 593, 604, 605, 608, 618, 618, 625, 629, 632, 636, 661, 672], "permittivity_that_each_adds": [0.0, 0.03, 0.01, 0.01, 0.03, 0.02, 0.0, 0.01, 0.02, 0.01, 0.04, 0.03, 0.0, 0.06, 0.04, 0.0, 0.02, 0.01, 0.0, 0.06, 0.02, 0.02, 0.03, 0.1, 0.21, 0.26, 0.09, 0.02, 0.11, 0.02, 0.17, 0.01, 0.06, 0.0, 0.6, 0.26, 0.39, 0.79, 0.04, 0.32, 0.4, 0.29, 0.08, 0.17, 0.05, 0.71, 0.15, 0.12, 0.0, 0.02, 0.02, 0.0, 0.01, 0.04, 0.03, 0.0, 0.0, 0.0, 0.01, 0.0, 0.0, 0.01, 0.0, 0.0, 0.02, 0.03, 0.01, 0.03, 0.1, 0.15, 0.0, 0.01, 0.01, 0.0, 0.0], "other_optical_frequencies_cm-1": [], "highest_polar_longitudinal_frequency_cm-1": 725}, "structure": {"cell": {"a": 5.952, "b": 5.969, "c": 9.996, "beta": 126.25}, "sites": [["Mg", "2a", 0, 0.2465, 0], ["Mn", "2a", 0.1433, 0.244, 0.3782], ["Mn", "2a", 0.6355, 0.0067, 0.1176], ["Mn", "2a", 0.6363, 0.2344, 0.3779], ["Mn", "2a", 0.6335, 0.4865, 0.6274], ["O", "2a", 0.4109, 0.4445, 0.39], ["O", "2a", 0.4128, 0.2291, 0.1361], ["O", "2a", 0.4198, 0.23, 0.6122], ["O", "2a", 0.4334, 0.0071, 0.3902], ["O", "2a", 0.8483, 0.4769, 0.3656], ["O", "2a", 0.8538, 0.2083, 0.6079], ["O", "2a", 0.8646, 0.2581, 0.1386], ["O", "2a", 0.8724, 0.0269, 0.3602]], "relaxed_in": "r²SCAN+U (U = 1.7 eV on Mn)", "starting_structure": "a calculated one from the Alexandria database"}, "ground_state": {"method": "r²SCAN+U", "program": "dft", "energy_above_hull_meV_per_atom": 61, "magnetic_order": "ferrimagnetic", "kind_of_order_is_decided_in_this_method": false}, "notes_on_the_results": {"notes": ["Of the 6.40 that the ions add to the mean permittivity, 0.79 comes from the vibration at 436 cm⁻¹ (kinetic energy 77% O and 14% Mn), 0.71 from that at 479 cm⁻¹ (81% O and 17% Mn) and 0.60 from that at 414 cm⁻¹ (80% O and 15% Mn). The lowest vibration that adds 0.1 or more is at 332 cm⁻¹ (37% Mg, 33% Mn and 30% O), and adds 0.21. The polar vibrations' mean frequency, weighted by what each adds and taken over inverse squares, is 405 cm⁻¹. That leaves out those under 169 cm⁻¹, which together add only 0.08.", "The lowest optical vibration's kinetic energy is 70% Mn and 28% O, and the highest one's 78% O and 16% Mn.", "Where the gap without exact exchange is narrow or closed, as it is here, HSE06's electronic permittivity can be far off.", "For comparison, the crystal was relaxed again and calculated wholly in PBEsol, with a U of 3.9 eV on Mn. Its volume there is 0.6% larger. Its gap on the k-mesh is then 0.69 eV. That gives a mean electronic permittivity of 6.04 and a static one of 11.9, with the lowest vibration at 119 cm⁻¹. That relaxation, and any run in PBEsol with phonons or Berry phases, count in this record's times, but not in its values.", "The remaining notes are on the crystal's structure and ground state.", "Another structure of this formula, one from the Materials Project in space group R-3m, lies 10 meV per atom below the crystal.", "The magnetic order is undecided, since the lowest states are too close to rank with confidence.", "The gap depends on the order: in r²SCAN+U and on the same k-points, another state, with opposed spins and no net moment, has a gap that is 0.39 eV wider.", "In its magnetic order, a distortion shifts atoms by up to 0.01 Å, which is averaged out in the structure that is given."]}, "run_times": {"this_property": ["r²SCAN+U finite-difference Γ-point phonons with their ground state (26 atoms, 90 k-points, spin-polarised): 89 min on 16 vCPUs (Intel Xeon).", "r²SCAN+U single point with Berry-phase polarisation, 157 runs (26 atoms, 245 k-points, spin-polarised): 53 s to 6.6 min each on 16 vCPUs, summing to 4.3 h.", "HSE06 single point (26 atoms, 36 k-points, spin-polarised): 12 min on 16 vCPUs (Intel Xeon).", "HSE06 DFPT permittivity and Born charges with their ground state (26 atoms, 36 k-points, further k-points of its own for the field's response, spin-polarised): 11 min on 32 vCPUs (AMD EPYC).", "PBEsol+U single point, 4 runs (26 atoms, spin-polarised): from 10 s (36 k-points) to 81 s (192 k-points) on 16 vCPUs, summing to 2.2 min.", "PBEsol+U search for the lowest filling of the orbitals (26 atoms, 8 k-points, spin-polarised, light settings): 10 s on 4 vCPUs (AMD EPYC).", "PBEsol+U relaxation (26 atoms, 64 k-points, spin-polarised, 7 steps): 31 s on 16 vCPUs (AMD EPYC).", "PBEsol+U single point with band energies, 3 runs (26 atoms, 140 k-points, spin-polarised): from 40 s (bands at 15 k-points) to 3.4 min (bands at 29 k-points) on 16 vCPUs, summing to 5.4 min.", "PBEsol+U DFPT Γ-point phonons, permittivity and Born charges with their ground state (26 atoms, 84 k-points, further k-points of its own for the field's response, spin-polarised): 11 min on 16 vCPUs (AMD EPYC).", "Together these used 107 vCPU-hours."]}}